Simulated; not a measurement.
{"formula": "HfO2", "space_group": "P2_1/c", "property": "vacancy", "of": {"defect": "Hf vacancy", "charge": 0}, "method": {"name": "r²SCAN supercell, relaxed in a fixed cell", "program": "dft", "known_error": "In 25 pure metals the vacancy's energy was 0.3 eV from the measured one on average and up to 1.1 eV off, and five vacancies other than O's in compounds with a gap were 0.2 to 1.1 eV too low; no alloy or metallic compound was checked, and of magnetic compounds only two oxides, whose O vacancies were 0.3 and 0.9 eV too high."}, "notes": ["Those differ slightly, which adds to the error of any difference between the runs, and can by itself fail a check.", "It is in a supercell of 96 atoms that repeats every 10.6 Å.", "In the compound the chemical potential of Hf is at most its element's, and wherever it is lower, the vacancy costs less by as much.", "Only the neutral defect was calculated, though in a crystal with a gap a charged one may cost less.", "The values leave out spin–orbit coupling.", "The remaining notes are on the crystal's structure and ground state.", "The gap in r²SCAN is typically 20 to 30% too narrow, by our tests."], "caution": "Some of these results are doubtful; see the notes after them.", "values": {"formation_energy_with_its_atom_put_in_its_element_eV": 15.47, "element_as": "hcp Hf (space group P6_3/mmc)", "change_of_net_moment_muB": 0.0}, "structure": {"cell": {"a": 5.115, "b": 5.181, "c": 5.296, "beta": 99.48}, "sites": [["Hf", "4e", 0.2238, 0.0419, 0.2918], ["O", "4e", 0.0519, 0.7424, 0.5216], ["O", "4e", 0.4302, 0.1667, 0.6556]], "relaxed_in": "r²SCAN", "starting_structure": "a measured one from the Crystallography Open Database"}, "ground_state": {"method": "r²SCAN", "program": "dft", "energy_above_hull_meV_per_atom": 0, "magnetic_order": "none"}, "notes_on_the_results": {"notes": ["With no atom moved, it would take 20.46 eV in a run without spin, and perhaps far less with spin.", "Relaxing moves the nearest atoms: 7 O by between 1.07 Å inwards and 0.24 Å outwards. That counts only the distance from the site, and the whole move is up to 1.66 Å. The distances that shorten by 0.4 Å or more, to under 3.6 Å, are 1 O–O from 2.83 to 1.42 Å, 1 O–O from 2.57 to 1.45 Å, 1 Hf–O from 3.92 to 3.18 Å, 1 Hf–O from 4.54 to 3.29 Å, 1 Hf–O from 4.52 to 3.42 Å, 1 O–O from 2.79 to 2.33 Å and 2 more, which may include new bonds.", "The crystal's gap in r²SCAN is 4.59 eV, and the vacancy leaves 2.0 empty states in it, about 4.0 eV above the valence band. Its filled levels lie up to about 0.1 eV above the valence band.", "A learned potential (PET-OMat) gave DFT its first guess. It also pushed the atoms around this vacancy to look for other minima, and the lowest that it reached in that way led DFT to the form that counts. Such a search can miss a still lower one. Six further starting structures for DFT had a new bond or two between the vacancy's anions. Those gave no clearly lower form. Also relaxed: the same site from a starting structure with bonded anions, 0.72 eV higher (its largest move is O's 1.74 Å, its shortest new contact is O–O at 1.44 Å and its highest filled level lies about 0.3 eV above the valence band); the same site from a starting structure with bonded anions, 2.04 eV higher (its largest move is O's 1.24 Å and its shortest new contact is O–O at 1.37 Å); the same site from the undistorted crystal, 2.24 eV higher (its largest move is O's 1.08 Å and its shortest new contact is O–O at 1.49 Å); the same site from a starting structure with bonded anions, 2.66 eV higher; the same site from a starting structure with bonded anions, 2.70 eV higher; the same site from a starting structure with bonded anions, 3.29 eV higher."]}, "run_times": {"this_property": ["The learned potential PET-OMat, relaxations of a supercell with a vacancy (95 atoms, 1 defect position): 1.8 min on 16 vCPUs (AMD EPYC).", "r²SCAN relaxation in a fixed cell, 12 runs (6 k-points): from 88 s (96 atoms, 5 steps) to 8.2 min (95 atoms, spin-polarised, 15 steps) on 16 vCPUs (AMD EPYC), summing to 40 min.", "r²SCAN single point, 20 runs (95 atoms): from 44 s (6 k-points) to 1.9 min (6 k-points, spin-polarised) on 16 vCPUs (AMD EPYC), summing to 29 min.", "r²SCAN single point, 2 runs (12 atoms): 7 s (48 k-points) and 8 s (160 k-points) on 4 vCPUs.", "r²SCAN single point (95 atoms, 6 k-points, spin-polarised): 5.4 min on 16 vCPUs (AMD EPYC).", "Together these used 20 vCPU-hours.", "Its runs, timed or not, include those on the perfect crystal, but not any shared ones behind its element's energy."]}}